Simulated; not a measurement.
{"material": "A free film of polar orthorhombic (Pca2₁) ZrO2 with (010) faces, 6 layers of cations thick, in a 2×1 cell, at its crystal's own lattice, bare, doped with 1 × (2 N for O and 1 O vacancy) in the cell", "series": ["A free film of ZrO2, 6 layers of cations thick, with 4 in each, at its crystal's own lattice, doped with 1 × (2 N for O and 1 O vacancy) in the cell. What changes is the phase and its face.", "A free film of a compound in the phase polar orthorhombic (Pca2₁) with (010) faces, 6 layers of cations thick, in a 2×1 cell, at its crystal's own lattice, bare, doped with 1 × (2 N for O and 1 O vacancy) in the cell. What changes is the compound.", "A free film of polar orthorhombic (Pca2₁) ZrO2 with (010) faces, 6 layers of cations thick, in a 2×1 cell, at its crystal's own lattice, bare, doped with 1 × (a dopant's neutral group) in the cell. What changes is the dopant."], "method": "Plane-wave PAW DFT in VASP 6.6.1, with static nuclei and a 600 eV cutoff, on a neutral periodic film of Zr24O45N2 with 14 Å of vacuum and a dipole correction. It was cut from the crystal's r²SCAN+rVV10 structure (indexed on a cell of 5.273, 5.062 and 5.085 Å at 90.0°, 90.0° and 90.0°), with a face of 10.169 × 5.273 Å at 90.0°. Energies are on a 1×2 k-mesh that is shifted off Γ. Levels are on a 1×2 one with Γ, which can miss a band's edge, and so are HSE06's energies, as differences from r²SCAN+rVV10's. One-shot HSE06 is HSE06's energy and levels on r²SCAN+rVV10's orbitals, without self-consistency. There is no vibrational energy, substrate or electrode. The cell has 24 cation sites, 4 in each layer, so the dopants aren't dilute. At each depth the learned potential PET-MAD, with an electrostatic term of ours, searched their sites and surroundings, from the undoped film's r²SCAN+rVV10 structure. The dopants stay in the named layers of cations, or for an anion beside them, and anything that only balances their charge may lie about a layer further. The middle is only 2 layers under a face's, so it isn't the bulk. It is both central layers, which dopants may share, so the sign of the vacuum's step there can depend on which the search took. r²SCAN+rVV10 relaxed the lowest few, with every atom free and steps from PET-MAD, and the other functionals' values are single points on the lowest that keeps the phase, or failing that the lowest. For the solution energy the undoped film takes up 2 NH3 and gives off 3 H2O, with molecules as free ones at 0 K. By our own mark, a doped film keeps its phase if the bonds of the half of its cations that lie furthest from the dopants are, as vectors, within 0.16 Å of the undoped film's on average.", "known_errors": ["r²SCAN+rVV10's segregation energies, against 4 estimated from annealed surfaces (Y in ZrO2 and Al2O3, Ca in MgO and Mg in Al2O3): 143% off on average (our mark is 50%), and 3 are too large in size; 4 of 4 have the right sign. This missed our marks. Their trends across dopants, and the solution energies, are unchecked.", "The crystals' ionisation energies in HSE06, one-shot or self-consistent, against 9 from photoemission on oxides and GaN: 7% off on average (our mark is 10%), and 3 are too large in size; the changes between them are 71% off (mark 50%), and 24 of 27 go the right way. This missed our marks.", "A search with twice the effort, from another seed, found a lower form, by over 0.05 eV a cell, in 3 of 35 of the dopants' depths that keep their phase. The largest gain was 1.05 eV a cell, or 70% of their mean solution energy.", "In PBEsol, Quantum ESPRESSO's energies for each area differ from VASP's by 1.1% on average, in 82 of our bare films.", "On average over the 319 of our bare ZrO2 films that had both, one-shot HSE06 differs from self-consistent HSE06 by 0.2% in the energy for each area, +0.05 eV (+0.6%) in the ionisation energy and +0.12 eV (+2.4%) in the gap.", "A dopant's own empty level may be further off. One-shot gaps are wider than self-consistent ones by 10% in TiO2, 32% in CeO2, and within 5% of them in our other compounds that had both.", "A doped film often has several nearly tied forms, and which is lowest can change the vacuum's step by 1 eV, or as much as its whole size."], "doubts": ["Some of these results are doubtful; see the notes after them."], "thickness_at_the_crystal's_density_nm": 1.52, "segregation_energy_eV_per_N": {"about": "The film's energy with the dopants there, over that with them in its middle.", "in the top layer": {"r²SCAN+rVV10": -0.097, "r²SCAN": -0.058, "PBEsol": -0.057, "LDA": -0.125, "one-shot HSE06": -0.041, "methods_agree_on_the_sign": "yes"}, "in the second layer": {"r²SCAN+rVV10": -0.107, "r²SCAN": -0.076, "PBEsol": -0.042, "LDA": -0.071, "one-shot HSE06": -0.023, "methods_agree_on_the_sign": "too close to tell"}}, "about_the_edges": "Against the vacuum beside each face. The film's own edges are its last filled and first empty levels, wherever in the film they lie.", "the_undoped_film's_own_edges_eV": {"r²SCAN+rVV10": {"top": {"ionisation_energy": 7.99, "electron_affinity": 3.94}, "bottom": {"ionisation_energy": 7.99, "electron_affinity": 3.94}, "gap": 4.05}, "one-shot HSE06": {"top": {"ionisation_energy": 8.76, "electron_affinity": 3.5}, "bottom": {"ionisation_energy": 8.76, "electron_affinity": 3.5}, "gap": 5.26}}, "about_the_sites": "Coordinations are Hoppe's effective ones, with their weighted bond lengths, and charges are Bader's. A vacancy's place is the undoped film's O site that is left over when the others are paired with the doped film's anions. Those often move so that two or more sites share the vacancy, and another of them, a few Å away, could then as well have been given.", "with_the_dopants": {"in the top layer": {"search": "PET-MAD relaxed 997 starts, of which 2 left the phase, and r²SCAN+rVV10 relaxed 5. Of PET-MAD's starts, 2 came from the forms that like dopants or hosts take. The others ended +0.06, +0.15, +0.27 and +0.29 eV from this one.", "r²SCAN+rVV10_change_in_the_bonds_far_from_them_A": 0.13, "that_change_in_each_layer_from_the_top_A": [0.46, 0.35, 0.4, 0.26, 0.08, 0.03], "solution_energy_eV_per_N": {"r²SCAN+rVV10": 2.607, "r²SCAN": 2.578, "PBEsol": 2.314, "LDA": 2.501, "one-shot HSE06": 2.4, "methods_agree_on_the_sign": "yes"}, "change_from_the_undoped_film_in_the_top's_vacuum_over_the_bottom's_eV": {"r²SCAN+rVV10": -1.05, "r²SCAN": -1.06, "PBEsol": -0.97, "LDA": -0.97}, "the_film's_own_edges_eV": {"r²SCAN+rVV10": {"top": {"ionisation_energy": 6.73, "electron_affinity": 3.15}, "bottom": {"ionisation_energy": 7.79, "electron_affinity": 4.21}, "gap": 3.58}, "one-shot HSE06": {"top": {"ionisation_energy": 7.34, "electron_affinity": 2.78}, "bottom": {"ionisation_energy": 8.41, "electron_affinity": 3.84}, "gap": 4.56}}, "r²SCAN+rVV10_sites": [{"what": "N", "depth_under_the_top_layer_A": 0.9, "as": "1 N on 4 cations at 2.18 Å, -1.73 e"}, {"what": "N", "depth_under_the_top_layer_A": 1.38, "distances_to_those_before_A": [2.72], "as": "1 N on 4 cations at 2.11 Å, -1.59 e"}, {"what": "O vacancy", "depth_under_the_top_layer_A": -1.3, "distances_to_those_before_A": [3.26, 4.25]}]}, "in the second layer": {"search": "PET-MAD relaxed 924 starts, of which 151 left the phase, and r²SCAN+rVV10 relaxed 5. Of PET-MAD's starts, 2 came from the forms that like dopants or hosts take. The others ended -0.09 (out of the phase), -0.09 (out of the phase), +0.07 and +0.12 eV from this one.", "r²SCAN+rVV10_change_in_the_bonds_far_from_them_A": 0.16, "that_change_in_each_layer_from_the_top_A": [0.26, 0.51, 0.4, 0.31, 0.17, 0.05], "solution_energy_eV_per_N": {"r²SCAN+rVV10": 2.597, "r²SCAN": 2.559, "PBEsol": 2.329, "LDA": 2.555, "one-shot HSE06": 2.418, "methods_agree_on_the_sign": "yes"}, "change_from_the_undoped_film_in_the_top's_vacuum_over_the_bottom's_eV": {"r²SCAN+rVV10": -0.27, "r²SCAN": -0.27, "PBEsol": -0.24, "LDA": -0.24}, "the_film's_own_edges_eV": {"r²SCAN+rVV10": {"top": {"ionisation_energy": 7.6, "electron_affinity": 4.08}, "bottom": {"ionisation_energy": 7.86, "electron_affinity": 4.34}, "gap": 3.52}, "one-shot HSE06": {"top": {"ionisation_energy": 8.21, "electron_affinity": 3.65}, "bottom": {"ionisation_energy": 8.47, "electron_affinity": 3.91}, "gap": 4.56}}, "r²SCAN+rVV10_sites": [{"what": "N", "depth_under_the_top_layer_A": 3.56, "as": "1 N on 4 cations at 2.14 Å, -1.69 e"}, {"what": "O vacancy", "depth_under_the_top_layer_A": 3.33, "distances_to_those_before_A": [2.95]}, {"what": "N", "depth_under_the_top_layer_A": 3.57, "distances_to_those_before_A": [3.17, 4.53], "as": "1 N on 4 cations at 2.17 Å, -1.73 e"}]}, "in the middle": {"search": "PET-MAD relaxed 1182 starts, of which 155 left the phase, and r²SCAN+rVV10 relaxed 3. Of PET-MAD's starts, 2 came from the forms that like dopants or hosts take. The others ended +0.09 and +0.16 eV from this one.", "r²SCAN+rVV10_change_in_the_bonds_far_from_them_A": 0.1, "that_change_in_each_layer_from_the_top_A": [0.02, 0.03, 0.1, 0.43, 0.79, 0.32], "solution_energy_eV_per_N": {"r²SCAN+rVV10": 2.704, "r²SCAN": 2.635, "PBEsol": 2.371, "LDA": 2.626, "one-shot HSE06": 2.441, "methods_agree_on_the_sign": "yes"}, "change_from_the_undoped_film_in_the_top's_vacuum_over_the_bottom's_eV": {"r²SCAN+rVV10": 0.01, "r²SCAN": 0.01, "PBEsol": 0.0, "LDA": -0.01}, "the_film's_own_edges_eV": {"r²SCAN+rVV10": {"top": {"ionisation_energy": 7.91, "electron_affinity": 4.29}, "bottom": {"ionisation_energy": 7.9, "electron_affinity": 4.27}, "gap": 3.62}, "one-shot HSE06": {"top": {"ionisation_energy": 8.52, "electron_affinity": 3.85}, "bottom": {"ionisation_energy": 8.51, "electron_affinity": 3.84}, "gap": 4.67}}, "r²SCAN+rVV10_sites": [{"what": "N", "depth_under_the_top_layer_A": 8.69, "as": "1 N on 4 cations at 2.15 Å, -1.67 e"}, {"what": "N", "depth_under_the_top_layer_A": 6.31, "distances_to_those_before_A": [3.56], "as": "1 N on 4 cations at 2.14 Å, -1.64 e"}, {"what": "O vacancy", "depth_under_the_top_layer_A": 9.2, "distances_to_those_before_A": [5.03, 3.94]}]}}, "r²SCAN+rVV10_structure_with_the_dopants_in_the_second_layer": {"cell_A": [[10.169, 0.0, 0.0], [0.0, 5.273, 0.0], [0.0, 0.0, 28.9]], "fractional_positions": {"O": "0.5193 0.2483 0.7576; 0.7471 0.7271 0.7566; 0.0245 0.7051 0.7520; 0.2423 0.2536 0.7502; 0.7645 0.2151 0.6923; 0.5057 0.7600 0.6917; 0.0130 0.1891 0.6859; 0.2567 0.7655 0.6849; 0.5171 0.2727 0.6713; 0.7550 0.7042 0.6673; 0.0035 0.7055 0.6637; 0.2696 0.2542 0.6585; 0.0535 0.3269 0.6003; 0.2688 0.7351 0.5921; 0.4784 0.2566 0.5858; 0.8083 0.6316 0.5777; 0.0383 0.8563 0.5764; 0.2607 0.2539 0.5176; 0.4956 0.6496 0.5073; 0.0061 0.2379 0.5072; 0.2533 0.7467 0.4994; 0.5141 0.1507 0.4992; 0.7604 0.2688 0.4989; 0.7407 0.7730 0.4986; 0.9990 0.7282 0.4958; 0.2975 0.1190 0.4297; 0.5486 0.3706 0.4247; 0.0252 0.3049 0.4180; 0.7883 0.7391 0.4132; 0.0583 0.8224 0.4105; 0.7736 0.2445 0.4055; 0.2970 0.6151 0.4034; 0.5383 0.8439 0.4031; 0.2495 0.2258 0.3397; 0.4980 0.2368 0.3396; 0.7569 0.8559 0.3309; 0.9935 0.7314 0.3302; 0.9991 0.2392 0.3243; 0.5021 0.7329 0.3165; 0.2468 0.7426 0.3161; 0.7322 0.3651 0.3067; 0.2220 0.2778 0.2524; 0.4972 0.2610 0.2487; 0.0014 0.8219 0.2437; 0.7192 0.8333 0.2424", "Zr": "0.6352 0.4833 0.7233; 0.3850 0.0839 0.7164; 0.8834 0.8841 0.7162; 0.1328 0.4851 0.7134; 0.6303 0.9959 0.6378; 0.4027 0.5477 0.6361; 0.1284 0.9808 0.6349; 0.8741 0.4226 0.6342; 0.6327 0.4660 0.5492; 0.4060 0.9399 0.5442; 0.1197 0.5283 0.5440; 0.8656 0.9686 0.5426; 0.1347 0.0163 0.4674; 0.3823 0.4415 0.4621; 0.8745 0.4950 0.4589; 0.6483 0.0291 0.4494; 0.9115 0.0080 0.3741; 0.3687 0.9418 0.3686; 0.1228 0.5101 0.3666; 0.6355 0.5359 0.3666; 0.3715 0.4234 0.2904; 0.6182 0.0510 0.2855; 0.1207 0.0139 0.2836; 0.8514 0.6519 0.2777", "N": "0.5358 0.7475 0.5942; 0.7598 0.1667 0.5939"}}, "notes_on_the_results": {"doubts": ["PET-MAD hasn't shown that the film with the dopants in the top layer returns to its phase with the host's own atoms put back, so its values may include a lasting rearrangement of the host.", "The film with the dopants in the second layer is only metastable. Another, in which the bonds far from them change by 0.17 Å, lies 0.09 eV a cell lower in r²SCAN+rVV10. No barrier towards the lower film was calculated, so this one may only rest on a shoulder on the way there.", "PET-MAD hasn't shown that the film with the dopants in the middle returns to its phase with the host's own atoms put back, so its values may include a lasting rearrangement of the host.", "With the dopants in the middle, the bonds of a face's layer change by 0.32 Å, though the film passes our mark, so the values that count from it include that rearrangement.", "The undoped film may have such a lower form too, whether or not its own record has found one, so this doesn't show that the dopants cause it."]}, "run_times": ["a crystal's r²SCAN+rVV10 relaxation in VASP, with steps from PET-MAD, 10 runs (12 to 24 atoms): 274 to 1,537 s each on 16 vCPUs (AMD EPYC, Intel Xeon).", "a search of the faces with the learned potential PET-MAD, 4 runs (36 to 72 atoms): 146 to 364 s each on 16 vCPUs (AMD EPYC, Intel Xeon).", "a film's r²SCAN+rVV10 relaxation in VASP, with steps from PET-MAD, 18 runs (36 to 72 atoms): 512 to 1,877 s each on 16 vCPUs (AMD EPYC, Intel Xeon).", "a crystal's r²SCAN+rVV10 relaxation in VASP, with steps from PET-MAD, 2 runs (12 atoms): 330 to 446 s each on 8 vCPUs (Intel Xeon).", "a search of the dopants' sites with the learned potential PET-MAD, 12 runs (71 atoms): 289 to 832 s each on 32 vCPUs (AMD EPYC, Intel Xeon).", "a search of the dopants' sites with the learned potential PET-MAD, 4 runs (71 atoms): 28 to 99 s each on 8 vCPUs (AMD EPYC, Intel Xeon).", "a film's single points in VASP, in r²SCAN+rVV10, r²SCAN, PBEsol and the LDA, with Bader's charges by critic2, 4 runs (71 to 72 atoms): 1,762 to 2,255 s each on 16 vCPUs (AMD EPYC, Intel Xeon).", "a film's one-shot HSE06 single point in VASP, after one in r²SCAN+rVV10, 4 runs (71 to 72 atoms): 1,067 to 1,283 s each on 16 vCPUs (AMD EPYC, Intel Xeon).", "a crystal's single points in VASP, in r²SCAN+rVV10, r²SCAN, PBEsol and the LDA, with Bader's charges by critic2 (24 atoms): 332 s on 8 vCPUs (AMD EPYC).", "a crystal's one-shot HSE06 single point in VASP, after one in r²SCAN+rVV10 (24 atoms): 114 s on 16 vCPUs (Intel Xeon).", "a molecule's r²SCAN+rVV10 relaxation in VASP, and its single points in the other functionals, 2 runs (3 to 4 atoms): 344 to 457 s each on 16 vCPUs (AMD EPYC, Intel Xeon)."]}